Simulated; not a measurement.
{"formula": "Bi2Te2O7", "space_group": "C2/m", "property": "surface energy and band edges", "of": {"face": "(1 1 -1)", "termination": "BiO2, with Te at 0.24 Å beneath it as cut"}, "method": {"name": "r²SCAN on a slab, with HSE06 for the band edges that are marked so", "program": "dft", "known_error": "In our tests on ten faces, ionisation energies were on average 0.4 eV off in HSE06 and 0.8 in r²SCAN, and up to 1.1 and 1.7 too low (MgO), and seven faces' affinities 0.3 and 0.4 eV off on average, and up to 0.9 and 1.2; the surface energy is untested."}, "notes": ["The cut breaks 4.6 Bi–O (2.56 Å) bonds per nm², for the two new faces together.", "The slab is bare and stoichiometric. A learned potential (PET-OMat) chose its cut and starting positions, from which r²SCAN relaxed it, with its middle held. A reconstruction may have been missed.", "The remaining notes are on the crystal's structure and ground state.", "With spin–orbit coupling a gap in r²SCAN is usually too narrow, so it needn't be nearer the real one than the gap without."], "structure": {"cell": {"a": 8.161, "b": 7.837, "c": 5.853, "beta": 98.38}, "sites": [["Bi", "4g", 0, 0.277, 0], ["Te", "4i", 0.2463, 0, 0.5756], ["O", "2c", 0, 0, 0.5], ["O", "4i", 0.4999, 0, 0.2273], ["O", "8j", 0.2331, 0.1877, 0.7768]], "relaxed_in": "r²SCAN", "starting_structure": "a calculated one from the Alexandria database", "slab": {"atoms": 55, "thickness_A": 21.3, "surface_cell": {"a": 5.66, "b": 7.7, "gamma": 92.9}}}, "values": {"surface_energy_J_per_m2": 0.15, "ionisation_energy_eV": 5.45, "electron_affinity_eV": 2.49, "ionisation_energy_hse06_eV": 5.89, "electron_affinity_hse06_eV": 2.25, "gap_at_face_eV": 2.95, "tensile_surface_stress_averaged_over_directions_N_per_m": 0.6, "outer_atoms_move_out_from_slab_middle_A": {"Bi": 0.01, "O": {"least": -0.13, "greatest": 0.12}}}, "ground_state": {"method": "r²SCAN", "program": "dft", "energy_above_hull_meV_per_atom": 52, "magnetic_order": "none"}, "notes_on_the_results": {"notes": ["The values leave out spin–orbit coupling, which takes the crystal's gap from 2.95 to 2.72 eV, and can move both band edges.", "The remaining notes are on the crystal's structure and ground state.", "The crystal lies 52 meV per atom above another structure of this formula, one from the Materials Project in space group Pbcn.", "Without spin–orbit coupling, a wide gap in r²SCAN of an oxide of Bi is typically within about 10% of the measured edge of absorption."]}, "run_times": {"this_property": ["The learned potential PET-OMat, first guess at the structure, which DFT may not use (11 atoms): 11 s on 4 vCPUs (Intel Xeon).", "The learned potential PET-OMat, screening and relaxations of candidate slabs, 3 runs (at most 128 atoms): from 83 s (1 face) to 6.6 min (13 faces) on 16 vCPUs (Intel Xeon), summing to 9.6 min.", "r²SCAN relaxation in a fixed cell, 2 runs (cell with vacuum, 10 steps): 76 s (33 atoms, 9 k-points) and 89 s (44 atoms, 6 k-points) on 4 vCPUs (Intel Xeon 6975P-C).", "r²SCAN relaxation in a fixed cell (55 atoms, 9 k-points, cell with vacuum, 8 steps): 27 s on 16 vCPUs (AMD EPYC).", "r²SCAN single point, 5 runs: from 8 s (11 atoms, 72 k-points) to 60 s (55 atoms, 12 k-points, cell with vacuum) on 4 vCPUs, summing to 2.5 min.", "r²SCAN single point with band energies (55 atoms, 12 k-points, bands at 29 k-points, cell with vacuum): 76 s on 16 vCPUs (Intel Xeon).", "r²SCAN single point with band energies (11 atoms, 45 k-points, bands at 1 k-point): 7 s on 4 vCPUs (Intel Xeon 6975P-C).", "HSE06 single point with band energies (11 atoms, 45 k-points, bands at 3 k-points): 20 s on 16 vCPUs (Intel Xeon).", "r²SCAN single point with band energies (11 atoms, 45 k-points, bands at 1 k-point): 8 s on 4 vCPUs (Intel Xeon).", "r²SCAN single point with band energies, 2 runs (cell with vacuum): 43 s (55 atoms, 12 k-points, bands at 29 k-points) and 2.2 min (66 atoms, 8 k-points, bands at 22 k-points) on 16 vCPUs (Intel Xeon).", "r²SCAN single point, 3 runs: from 11 s (11 atoms, 84 k-points) to 31 s (33 atoms, 6 k-points, cell with vacuum) on 4 vCPUs (Intel Xeon), summing to 66 s.", "r²SCAN single point, 4 runs (cell with vacuum): from 16 s (33 atoms, 12 k-points) to 46 s (66 atoms, 8 k-points) on 16 vCPUs (Intel Xeon), summing to 1.7 min.", "HSE06 single point, 3 runs (6 k-points, cell with vacuum): from 67 s (33 atoms) to 2.5 min (44 atoms) on 16 vCPUs (Intel Xeon), summing to 5.0 min.", "r²SCAN relaxation in a fixed cell, 3 runs (6 k-points, cell with vacuum): from 12 s (33 atoms, 7 steps) to 89 s (66 atoms, 16 steps) on 16 vCPUs (Intel Xeon), summing to 2.0 min.", "Together these used 6.7 vCPU-hours.", "These runs were for 3 cuts of its faces together."]}}